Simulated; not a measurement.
{"formula": "TlInS2", "space_group": "C2/c", "property": "relaxed structure and formation energy", "method": {"name": "r²SCAN+rVV10", "program": "our DFT code"}, "notes": ["The values with spin–orbit coupling rest on a further run, with no atom moved. All the others leave it out. In our tests on six compounds, our DFT code and VASP differed by 0.01 eV per atom on average in the coupling's effect on the formation energy.", "The hull is built from a list of measured and predicted phases of these elements, in the same method. Most of those were relaxed by a learned potential and then loosely by DFT, which in a few left the potential's cell as it was.", "Without spin–orbit coupling, which lowers free atoms of Tl, Pb, Bi and Po, the cohesive energy is too high.", "A label such as Tl1 counts that element's sites, in the structure's order.", "The formation energy is relative to hcp Tl, fcc In and orthorhombic S₈.", "The gap in r²SCAN+rVV10 is typically 20 to 30% too narrow, by our tests."], "caution": "Some of these results are doubtful; see the notes after them.", "values": {"formation_energy_eV_per_atom": -0.679, "energy_above_hull_meV_per_atom": 35, "cohesive_energy_eV_per_atom": 3.47, "band_gap_eV": 1.78, "gap_is_direct": true, "least_direct_gap_eV": 1.78, "density_g_per_cm3": 5.9, "volume_Å3_per_atom": 26.98, "magnetic_order": "none", "formation_energy_with_spin_orbit_eV_per_atom": -0.639, "band_gap_with_spin_orbit_eV": 1.68, "least_direct_gap_with_spin_orbit_eV": 1.68, "dimensions_of_bonding": 3, "is_polar": false, "nearest_neighbours_Å": {"In–S": 2.45, "Tl–S": 3.19}, "neighbours": {"Tl1": "7 S at 3.19 to 3.49 Å", "Tl2": "7 S at 3.24 to 3.59 Å", "In1 and In2": "4 S at 2.45 to 2.51 Å [InS₄ tetrahedron, angles 100 to 119°]", "S1, S2 and S5": "2 In at 2.46 to 2.51 Å (106 to 110° apart) and 4 Tl at 3.20 to 3.37 Å", "S3 and S4": "2 In at 2.45 to 2.46 Å (102 to 106° apart) and 3 Tl at 3.19 to 3.59 Å"}, "shortest_distances_of_other_pairs_Å": {"Tl–Tl": 3.8, "In–In": 3.81, "Tl–In": 3.85}, "lowest_mixture_of_other_formulas": [{"formula": "TlIn3S5", "space_group": "C2/m", "share_of_atoms": 0.562, "formation_energy_eV_per_atom": -0.753, "structure_is_from": "the Materials Project"}, {"formula": "Tl3InS3", "space_group": "P2_1/m", "share_of_atoms": 0.438, "formation_energy_eV_per_atom": -0.595, "structure_is_by_analogy": true}], "energy_above_that_mixture_meV_per_atom": 5}, "measured": ["Measured: band gap 2.2 eV (indirect).", "Measured: band gap 2.28 eV (layered, fundamental absorption edge).", "Measured: band gap 2.23 eV (monoclinic layered, 300 K, optical measurements).", "Measured: smallest direct gap 2.58 eV (layered, 10 K, absorption and reflection spectroscopy).", "Measured: smallest direct gap 2.28 eV (monoclinic layered, 300 K, optical measurements).", "Measured on TlInS2 (P63/mmc): volume 23.43 Å³/atom (diffraction).", "Measured on TlInS2 (P63/mmc): volume 23.63 Å³/atom (diffraction)."], "structure": {"cell": {"a": 10.951, "b": 10.943, "c": 15.078, "beta": 107.16}, "sites": [["Tl", "8f", 0.0676, 0.2351, 0.3817], ["Tl", "8f", 0.1907, 0.487, 0.122], ["In", "8f", 0.0863, 0.1537, 0.6522], ["In", "8f", 0.1648, 0.399, 0.8574], ["S", "4e", 0, 0.4697, 0.25], ["S", "4e", 0, 0.9831, 0.25], ["S", "8f", 0.0598, 0.2923, 0.9577], ["S", "8f", 0.1881, 0.0498, 0.5476], ["S", "8f", 0.2365, 0.2311, 0.2354]], "relaxed_in": "r²SCAN+rVV10", "before_relaxation": {"source": "a calculated one from the Materials Project", "space_group": "C2/c", "cell": {"a": 11.035, "b": 11.038, "c": 15.227, "beta": 100.58}, "sites": [["Tl", "8f", 0.0307, 0.1868, 0.382], ["Tl", "8f", 0.2149, 0.4416, 0.1211], ["In", "8f", 0.0998, 0.1884, 0.6539], ["In", "8f", 0.1487, 0.4367, 0.8464], ["S", "4e", 0, 0.4283, 0.25], ["S", "4e", 0, 0.9463, 0.25], ["S", "8f", 0.047, 0.3153, 0.9468], ["S", "8f", 0.1993, 0.0615, 0.555], ["S", "8f", 0.2408, 0.1877, 0.2496]]}}, "notes_on_the_results": {"notes": ["DFT reaches this structure both by itself and after a learned potential has taken the relaxation's first steps. No distortion of lower symmetry was looked for, except any that an order of spins or orbitals brings, so the crystal may be unstable against one.", "The crystal's relaxation moved far from the starting structure.", "Through its 7 S, Tl1 shares faces with 3 Tl, edges with 4 Tl and 3 In, and corners with 8 In. Through its 7 S, Tl2 shares faces with 2 Tl, edges with 4 Tl and 5 In, and corners with 4 Tl and 4 In. Through its 4 S, each In shares edges with 4 Tl, and corners with 6 Tl and 4 In (In–S–In 102 to 110°).", "The crystal lies 35 meV per atom above another structure of this formula, a measured one (COD 7222901) in space group P6_3/mmc. That structure has a formation energy of −0.714 eV per atom and 23.7 Å³ per atom, and is listed with 8 atoms in its primitive cell. On its own mesh of k-points, that structure's gap is 0.7 eV in r²SCAN+rVV10 (a full calculation, which looks between those k-points, may find it up to 1 eV narrower, or closed).", "No moments survive from a start with parallel spins.", "The band gap is direct, at Γ."], "on_the_method": {"known_error": "On compounds with a large volume per atom in our tests, it missed measured formation enthalpies by 0.06 eV per atom and volumes by 1.7% on average. Its competing phases and elements may have used any of our builds. Put on one zero, their energies agreed within 0.13 meV per atom in nine of ten, but about one magnetic run in fifty ended in another state."}}, "run_times": {"relaxation_and_ground_state": ["The learned potential PET-MAD, first guess at the structure, which DFT may not use (32 atoms): 15 s on 4 vCPUs (AMD EPYC).", "Our DFT code, r²SCAN+rVV10 single point, 2 runs (32 atoms, 12 k-points, spin-polarised): 15 to 16 s each on 16 vCPUs (AMD EPYC).", "Our DFT code, r²SCAN+rVV10 single point (32 atoms, 9 k-points): 17 s on 4 vCPUs (AMD EPYC).", "Our DFT code, r²SCAN+rVV10 relaxation, 5 runs (32 atoms): from 12 s (16 k-points, 2 steps) to 55 s (12 k-points, 13 steps) on 16 vCPUs, summing to 2.0 min.", "Our DFT code, r²SCAN+rVV10 single point with band energies, 2 runs (32 atoms, 16 k-points): 15 s (bands at 5 k-points) and 36 s (bands at 51 k-points) on 16 vCPUs.", "Our DFT code, r²SCAN+rVV10+SOC single point with band energies (32 atoms, 9 k-points, bands at 10 k-points): 39 s on 16 vCPUs (AMD EPYC).", "Together these used 67 vCPU-minutes."]}}